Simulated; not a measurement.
{"formula": "Sc3Au2Sn", "space_group": "Cmmm", "property": "Bader charges", "method": {"name": "r²SCAN, with Bader's analysis of the density", "program": "our DFT code", "known_error": "In our tests on over 100 crystals, our DFT code's and VASP's mean charges of an element differed by 0.01 e in the median, and by about 0.3 e at most, in perchlorates, where our DFT code's match a calculation with all the electrons."}, "notes": ["Sites are numbered by element in the order of the structure's list, and are given only where an element's atoms differ by 0.05 e or more.", "A Bader charge is not an oxidation state: in a salt it's usually smaller, and in an alloy it also counts how the atoms share the space.", "Our own script averages the atoms' charges, and gives any maximum of the density on a bond between two like atoms of a non-metal or metalloid to those atoms.", "Electrons between the atoms, as in an electride, count as an atom's unless the density has a maximum there.", "The values leave out spin–orbit coupling."], "values": {"mean_charges_e": {"Sc": 1.57, "Au": -1.73, "Sn": -1.25}, "charges_of_unlike_sites_e": {"Sc1": 1.52, "Sc2": 1.59}, "mean_basin_volumes_Å3": {"Sc": 11.6, "Au": 28.9, "Sn": 29.9}}, "structure": {"cell": {"a": 4.889, "b": 14.639, "c": 3.427}, "sites": [["Sc", "2a", 0, 0, 0], ["Sc", "4i", 0, 0.3249, 0], ["Au", "4j", 0, 0.1637, 0.5], ["Sn", "2c", 0.5, 0, 0.5]], "relaxed_in": "r²SCAN", "starting_structure": "a calculated one from the Alexandria database"}, "ground_state": {"method": "r²SCAN", "program": "our DFT code", "energy_above_hull_meV_per_atom": 80, "magnetic_order": "none"}, "run_times": {"this_property": ["Our DFT code, r²SCAN single point with Bader charges (6 atoms, 720 k-points): 20 s on 4 vCPUs (AMD EPYC)."]}}